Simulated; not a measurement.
{"formula": "TeO2", "space_group": "P4_12_12", "property": "a dopant's or impurity's charge states, levels and formation energy", "of": {"defect": "In on Te's site"}, "series": ["Guests on Te's site in TeO2 (P4_12_12)", "In on Te's site in different crystals"], "results": {"r²SCAN": {"method": {"name": "r²SCAN supercell at one k-point, searched from several starting structures in PBEsol, with more supplied afterwards, corrected for its size, and set against HSE06's band edges, with the energies of the states that are stable or nearly so from a larger supercell of 96 atoms", "program": "VASP 6.6.1 for the supercells and the alignment of the band edges, and our DFT code for the host's permittivities, gap in HSE06 and competing phases, with our own scripts for the search, the relaxations and the size correction", "known_error": "As it's run here, against 16 measured levels of s and p elements on a site (12 in Si or Ge), this method was 0.09 eV off on average, or 7% of the gap (34% at worst), where guessing mid-gap is 31% off. That passed our mark. It gave no value for 2 more. The tests of the method as it's run here weren't blind: the calculation, and our rules for which values count, were refined after results on those cases had been seen, though nothing was fitted to them. Formation energies were checked only for 8 interstitial 3d metals in Si, and were 0.43 eV (16%) from measured ones on average, and mostly too low.", "formation_energies": "They are VASP's, all lowered by 0.10 eV, which is our DFT code's difference from it on single points at a charge of −1, each with its own elements. That is because VASP's PAW files here are lighter."}, "values": {"host_band_gap_in_HSE06_eV": 4.17, "stable_charges": [-1, -3], "further_charges_may_be_stable": true, "transition_levels": [{"charges": "-1/-3", "above_valence_band_eV": 3.18, "below_conduction_band_eV": 0.98}], "formation_energy_with_fermi_level_at_valence_band_top_eV": {"-1": 3.4, "-2": 6.9, "-3": 9.77, "-4": 14.27}, "formation_energy_with_fermi_level_in_mid_gap_eV": 1.32, "growth_for_these_energies": {"favours_the_defect": "most", "chemical_potentials_from_elements_at_0_K_eV": {"In": -3.34, "Te": -0.97}, "in_equilibrium_with": ["solid In₂TeO₆ from the Materials Project"]}, "capture_of_a_carrier": {"charge_before": -3, "captures": "hole", "zero_phonon_line_eV": 2.87, "relaxation_energy_eV": 0.91, "mean_phonon_energy_meV": 45, "huang_rhys_factor": 20.3, "classical_barrier_to_nonradiative_capture_eV": 1.04, "emission_peak_if_radiative_eV": 1.95, "emission_width_at_300_K_eV": 0.57}}, "bader_charges": {"method": "Bader's partition of r²SCAN's density in our DFT code, on VASP's structures and spins, in units of e. They are usually much smaller than formal charges.", "by_the_cell's_charge": {"+3": {"guest": 2.04, "atom_that_it_replaces": 2.48, "nearest_neighbours": [{"element": "O", "count": 6, "mean_charge": -1.17, "in_the_perfect_crystal": -1.24}]}, "+1": {"guest": 2.04, "atom_that_it_replaces": 2.48, "nearest_neighbours": [{"element": "O", "count": 6, "mean_charge": -1.21, "in_the_perfect_crystal": -1.24}]}, "−1": {"guest": 2.01, "atom_that_it_replaces": 2.48, "nearest_neighbours": [{"element": "O", "count": 4, "mean_charge": -1.25, "in_the_perfect_crystal": -1.24}]}, "−3": {"guest": 2.03, "atom_that_it_replaces": 2.48, "nearest_neighbours": [{"element": "O", "count": 5, "mean_charge": -1.27, "in_the_perfect_crystal": -1.24}]}}}, "second_code": {"method": "Our DFT code repeated the stable states in r²SCAN as single points on VASP's structures and spins, with its own PAW files and its own energies of the elements. It then searched each for a lower electronic state, with the spin free and the atoms held. The structures, the band edges, any change in a larger supercell and any hydrogen-like estimate are taken from the first calculation, so those aren't checked.", "levels_above_valence_band": {"(−1/−3)": {"VASP_eV": 3.18, "dft_eV": 3.19, "difference_as_percent_of_the_gap": 0.1}}, "formation_energy_from_the_elements_in_mid_gap": {"VASP_eV": -0.95, "dft_eV": -1.05, "difference_as_percent": -11.0}, "search_by_charge": {"+3": "It found no state more than 0.05 eV lower.", "+1": "It found no state more than 0.05 eV lower.", "−1": "It found no state more than 0.05 eV lower.", "−3": "It found no state more than 0.05 eV lower."}}, "g0w0": {"method": "Our DFT code ran G₀W₀ from r²SCAN, without spin–orbit coupling, on the host's own cell, with a k-mesh of 3×3×2, and on the defect's closed shells, with the supercell's 48 sites and one k-point. A closed shell's quasiparticle gives the level with the atoms held, and our own code corrects that for the cell's size, taking its charge as a point. VASP's energy of the relaxation that follows is added where an electron leaves, and subtracted where one arrives. A level that takes several electrons at once is the mean of its steps. These levels weren't converged in the cell's size or checked against measurements, and a d or f level can depend strongly on the functional from which G₀W₀ starts.", "host's_gap_eV": 4.62, "levels": {"(−1/−3)": {"r²SCAN's_level_as_percent_of_HSE06's_gap": 76, "G₀W₀'s_level_above_its_valence_band_eV": 3.41, "as_percent_of_its_gap": 74, "steps": [{"from_charge": -1, "to_charge": -2, "G₀W₀'s_level_with_the_atoms_held_eV": 4.65, "r²SCAN's_relaxation_energy_eV": 1.07, "change_in_a_larger_supercell_eV": 0.26}, {"from_charge": -3, "to_charge": -2, "G₀W₀'s_level_with_the_atoms_held_eV": 2.04, "r²SCAN's_relaxation_energy_eV": 0.92, "change_in_a_larger_supercell_eV": 0.03}]}}}}, "HSE06": {"method": {"name": "HSE06 supercell at one k-point, with the atoms relaxed from where r²SCAN left them after a search in PBEsol, and corrected for its size, with r²SCAN's changes of energy in a larger supercell of 96 atoms", "program": "Our DFT code, after the semilocal runs in VASP 6.6.1, with our own scripts for the search, the relaxations and the size correction", "known_error": "As it's run here, against 18 measured levels of s and p elements on a site (13 in Si or Ge), this method was 0.08 eV off on average, or 9% of the gap (36% at worst), and mostly too high, where guessing mid-gap is 32% off. That passed our mark. The tests of the method as it's run here weren't blind: the calculation, and our rules for which values count, were refined after results on those cases had been seen, though nothing was fitted to them."}, "values": {"stable_charges": null, "transition_levels": null}}, "DD-RSH-CAM": {"method": {"name": "DD-RSH-CAM supercell at one k-point, with the atoms relaxed from where r²SCAN left them after a search in PBEsol, and corrected for its size, with r²SCAN's changes of energy in a larger supercell of 96 atoms", "program": "Our DFT code, after the semilocal runs in VASP 6.6.1, with our own scripts for the search, the relaxations and the size correction", "known_error": "As it's run here, against 16 measured levels of s and p elements on a site (13 in Si or Ge), this method was 0.10 eV off on average, or 10% of the gap (42% at worst), and mostly too high, where guessing mid-gap is 31% off. That passed our mark. It gave no value for 2 more. The tests of the method as it's run here weren't blind: the calculation, and our rules for which values count, were refined after results on those cases had been seen, though nothing was fitted to them."}, "values": {"stable_charges": null, "transition_levels": null}}}, "agreement": "This defect has settled charges or levels only in r²SCAN, so no other functional confirms them.", "formation_energy_from_the_elements_in_mid_gap": {"about": "The guest comes from its element at 0 K, and any atom that it replaces returns to its own, so no compound limits their chemical potentials. The Fermi level is in the middle of HSE06's gap, and each method has its own lowest charge there. The elements have r²SCAN's structures and magnetic orders in each method, but for weak moments and moves worth under 0.05 eV, and any change that r²SCAN found in a larger supercell is added in each. Unless it's noted otherwise, the r²SCAN and rev-vdW-DF2 values are VASP's, shifted by our DFT code's difference from it on single points in r²SCAN. The HSE06 value comes from the same code and supercells as its levels, with no dispersion forces. The rev-vdW-DF2 value comes from single points in VASP on r²SCAN's structures and spins, at each charge within 0.5 eV of the lowest in r²SCAN. HSE06's and rev-vdW-DF2's formation energies haven't been checked against measurements.", "r²SCAN": {"program": "VASP, shifted towards our DFT code", "charge": -1, "energy_eV": -1.05}, "HSE06": {"no_value": "It isn't settled in this method."}, "rev-vdW-DF2": {"program": "VASP, shifted towards our DFT code", "charge": -1, "energy_eV": -0.79}, "agreement": {"on_the_sign": "they agree", "spread_eV": 0.26, "spread_as_percent_of_the_mean_size": 28}}, "explaining_quantities": {"about": "These are for the first supercell, and the charges that came out stable, except those whose energy is only an estimate. Each functional relaxes from the last one's structure, and stops once it's predicted to gain under 8 meV more (16 in r²SCAN, after its first step), so distances may be a few hundredths of an Å off its own minimum, or still the last one's. One k-point can split bonds that should be equal, by as much as 6% for a soft centre in a narrow gap, and so a splitting of that size doesn't show a real distortion. A guest's move off its site may be false too. Orbitals are Kohn–Sham ones at the supercell's one k-point, which misses the band edges, and count from that functional's own valence-band top with no correction for the cell's charge, so they aren't transition levels. The nearest atoms needn't all be bonded.", "host_band_edges_on_r²SCAN's_structure_with_the_mean_potentials_aligned": {"r²SCAN": {"valence_band_top_eV": 0.0, "conduction_band_bottom_eV": 3.41}, "HSE06": {"valence_band_top_eV": -0.56, "conduction_band_bottom_eV": 3.61}}, "host_static_permittivity_in_r²SCAN_principal_values": [19.5, 19.5, 24.2], "r²SCAN": {"moments_and_shares": "within VASP's atomic spheres", "nearest_atoms_of_the_replaced_atom_Å": {"O": [1.88, 1.88, 2.12, 2.12]}, "by_charge": {"+3": {"is_settled": false, "nearest_atoms_Å": {"O": [2.08, 2.08, 2.36, 2.36, 2.48, 2.48]}, "guest_off_its_site_Å": 0.24, "largest_move_of_a_host_atom_Å": 0.8, "the_cell's_moment_μB": 0, "highest_filled_orbital": {"eV": 0.3, "percent_on_the_guest": 0}, "lowest_empty_orbital": {"eV": 1.39, "percent_on_the_guest": 1}}, "+1": {"is_settled": false, "nearest_atoms_Å": {"O": [2.08, 2.09, 2.12, 2.38, 2.49, 2.54]}, "guest_off_its_site_Å": 0.11, "largest_move_of_a_host_atom_Å": 0.83, "the_cell's_moment_μB": 0, "highest_filled_orbital": {"eV": 0.08, "percent_on_the_guest": 0}, "lowest_empty_orbital": {"eV": 1.9, "percent_on_the_guest": 2}}, "-1": {"nearest_atoms_Å": {"O": [2.07, 2.07, 2.12, 2.12]}, "guest_off_its_site_Å": 0.02, "largest_move_of_a_host_atom_Å": 0.25, "the_cell's_moment_μB": 0, "highest_filled_orbital": {"eV": 0.08, "percent_on_the_guest": 0}, "lowest_empty_orbital": {"eV": 3.22, "percent_on_the_guest": 36}}, "-3": {"nearest_atoms_Å": {"O": [2.06, 2.07, 2.11, 2.17, 2.18, 2.51]}, "guest_off_its_site_Å": 0.16, "largest_move_of_a_host_atom_Å": 1.27, "the_cell's_moment_μB": 0, "highest_filled_orbital": {"eV": 1.38, "percent_on_the_guest": 1}, "lowest_empty_orbital": {"eV": 3.25, "percent_on_the_guest": 1}}}}}, "structure": {"host": {"relaxed_in": "r²SCAN", "relaxed_by": "our DFT code", "cell": {"a": 4.844, "c": 7.703}, "sites": [["Te", "4a", 0.0299, 0.0299, 0], ["O", "8b", 0.1388, 0.2619, 0.1841]], "starting_structure": "a measured one from the Crystallography Open Database"}, "defect_in_r²SCAN": {"supercell_vectors_Å": [[-9.689, 0.0, 0.0], [0.0, -9.689, 0.0], [-4.844, -4.844, 7.703]], "the_16_nearest_atoms_from_the_guest_by_charge_Å": {"+3, not settled": [["O", -1.08, 1.74, -0.33], ["O", 1.74, -1.08, 0.33], ["O", -0.65, -1.21, -1.92], ["O", -1.21, -0.65, 1.92], ["O", 0.99, 0.71, -2.16], ["O", 0.71, 0.99, 2.16], ["Te", -0.13, -0.21, -3.41], ["Te", -0.21, -0.13, 3.41], ["O", -1.24, -3.29, -0.43], ["O", -3.29, -1.25, 0.43], ["Te", -2.13, 2.28, -1.8], ["Te", 2.28, -2.13, 1.8], ["O", 1.17, -1.51, 3.26], ["O", -1.51, 1.18, -3.26], ["O", -3.47, 0.77, -1.4], ["O", 0.77, -3.47, 1.4]], "+1, not settled": [["O", -1.31, 1.58, -0.37], ["O", 1.63, -1.27, 0.36], ["O", 1.17, 0.75, -1.6], ["O", 0.55, 0.84, 2.15], ["O", -0.62, -1.15, -2.12], ["O", -1.37, -0.8, 1.98], ["O", -1.16, -3.16, -0.45], ["Te", -0.32, -0.25, 3.42], ["O", -3.33, -1.4, 0.4], ["Te", 2.21, -2.28, 1.82], ["Te", -2.35, 2.15, -1.83], ["Te", -0.17, -0.15, -3.68], ["Te", 2.39, 2.15, -1.95], ["O", 1.05, -1.66, 3.22], ["O", 1.51, 3.43, 0.71], ["O", -1.8, 1.08, -3.29]], "-1": [["O", 0.57, 1.13, 1.64], ["O", 1.12, 0.55, -1.66], ["O", 1.48, -1.45, 0.43], ["O", -1.44, 1.48, -0.46], ["O", -1.28, -0.78, 2.22], ["O", -0.79, -1.31, -2.27], ["O", -3.18, -1.28, 0.42], ["O", -1.28, -3.2, -0.46], ["Te", 2.04, 2.32, 1.95], ["Te", 2.31, 2.02, -1.99], ["Te", 2.1, -2.47, 1.87], ["Te", -2.46, 2.1, -1.91], ["Te", -0.24, -0.29, 3.77], ["Te", -0.28, -0.24, -3.8], ["O", 3.48, 1.51, -0.56], ["O", 1.52, 3.48, 0.52]], "-3": [["O", -1.45, -0.53, 1.36], ["O", 1.25, 0.66, -1.51], ["O", 0.62, 1.19, 1.64], ["O", -1.31, 1.68, -0.41], ["O", 1.55, -1.41, 0.61], ["O", -0.71, -1.2, -2.09], ["O", -1.25, -3.13, -0.3], ["Te", -0.22, -0.18, -3.65], ["Te", 2.04, 2.3, 2.08], ["Te", 2.46, 2.14, -1.79], ["Te", -2.44, -2.08, 1.9], ["Te", -2.4, 2.24, -1.79], ["O", 3.46, 1.62, -0.26], ["Te", 2.17, -2.43, 2.03], ["O", -1.85, 1.08, -3.18], ["O", -3.6, -1.55, 0.44]]}}}, "notes": {"on all the methods": ["Charges from +3 to −5 were calculated, in a supercell of 48 atoms whose images lie 9.7 Å apart. There, at one mean-value k-point, away from Γ, VASP relaxed 89 defect structures with PBEsol, and then, with r²SCAN, the best at each charge that the defect held. A relaxation stops, often at its first step in the second functional, once it is predicted to gain under 4 meV more in the first or 8 meV in the second (16 after its first step), and that gain is counted. One that runs out of steps may have up to 50 meV left. The size correction (after Kumagai and Oba) uses a static permittivity of 19 to 24 by axis. Of the structures in PBEsol, 56 began from random distortions, at charges of +1, 0, −1, −2, −3 and −4, and two of these came to no usable end. Where PBEsol left other forms near the best there, the lowest few were relaxed in r²SCAN too. Last, five in PBEsol began from the best structure of a nearby charge. That stage, with its finds carried to nearby charges, lowered the first supercell's own state by 0.26 eV at −2, 1.08 eV at −3, 1.21 eV at −4 and 1.32 eV at −5. Since the first supercell's size can decide between close structures, three more of them, at charges of +1 and −1, were relaxed in r²SCAN in a larger one too. No clearly lower state came of that. After all that, two more structures were supplied, since other runs of ours suggested a lower state or a further stable charge. At +3 and +2 there were two from an earlier search of ours for the same defect, in PBEsol and r²SCAN. Each was relaxed in r²SCAN in the first supercell and, if it was sound there, in the larger one, which decides. At +3 and +2 it gave the only state that the defect holds by itself in r²SCAN. This study's search in PBEsol hadn't reached +3 and +2. No such find was supplied at other charges, whose changes in the larger supercell stay as they were.", "Every value leaves out spin–orbit coupling, which in r²SCAN narrows the host's gap by 0.09 eV (3%).", "The host was relaxed with its symmetry kept. On a coarser k-mesh that both codes took, VASP's gap with the supercell's PAW files differs from our DFT code's in HSE06 by +0.014 eV (+0.3%), and in DD-RSH-CAM by −0.061 eV (−1.2%). The conduction-band bottom is set by our DFT code's gap, so depths below it from VASP's cells would change by as much against VASP's own.", "DD-RSH-CAM's share of exact exchange comes from the electronic permittivity in r²SCAN, and wasn't made self-consistent. Fitted to the screening in the random-phase approximation on r²SCAN's bands, its inverse range is 1.34 Å⁻¹.", "The search can still miss a lower structure. In 91 settled defects of a random sample, twelve further random starting structures at each charge that they held lowered the least energy at some Fermi level by over 0.1 eV in 11, in r²SCAN's first supercell. The median of those falls was 0.4 eV (17% of the gap), and the largest 1.9 eV. Counting unstable charges too, 27 of 424 states fell by over 0.1 eV. This record's values include no such further random structures.", "At a charge of −2, the stage with random starts replaced the search's earlier state, for a gain of under 0.5 eV. That earlier state didn't go on to any larger supercell or hybrid, where it could be the lower. ", "To scale any error here, 0.1 eV is 2.4% of this crystal's gap in HSE06. The tests and other runs of ours that the methods' notes cite mostly used earlier builds of the programs."], "on r²SCAN": ["Aligned by the mean electrostatic potential, HSE06's valence-band top lies 0.56 eV below r²SCAN's, and its conduction-band bottom 0.20 eV above r²SCAN's, whose gap is 3.41 eV with the supercell's settings. Unless it is said below, a deep level stays put while those edges move, so its depth changes by that edge's shift.", "With r²SCAN, VASP also relaxed the states that are stable or nearly so in a larger supercell, of 96 atoms whose images lie 12.4 Å apart, and corrected them likewise. That changed their energies by −0.08 eV at +3, +0.06 eV at +2, +0.18 eV at +1, −0.06 eV at 0, −0.10 eV at −1, +0.16 eV at −2, +0.18 eV at −3 and +0.34 eV at −4. The results include those changes, while the structures and the relaxation that follows a capture are the first cell's. Any other charge takes the change of the nearest one that was repeated. Counting from the valence-band top, the first cell alone gave (+3/+1) at 0.61 eV; (+1/−1) at 1.08 eV; (−1/−3) at 3.04 eV. Not all of that is settled. A still larger cell might move (+3/+1), (+1/−1) and (−1/−3) by up to as much again, either way.", "The level (−1/−3) takes more than one electron at once (negative U), and there the charge −2 lies 0.32 eV higher.", "At a charge of −3, it has 5 O at 2.06 to 2.18 Å, where Te had 4 O at 1.88 to 2.13 Å, and one O atom has moved 1.3 Å towards the defect's site. At a charge of −1, it has 4 O at 2.07 to 2.12 Å, where Te had 4 O at 1.88 to 2.13 Å. At a charge of +1, it has 6 O at 2.08 to 2.54 Å, where Te had 4 O at 1.88 to 2.13 Å, and one O atom has moved 0.8 Å off its site. At a charge of +3, it has 6 O at 2.08 to 2.48 Å, where Te had 4 O at 1.88 to 2.13 Å, and 2 O atoms have moved 0.8 Å away from the defect's site.", "At a charge of −3 the defect can capture a hole from the valence-band top, which frees 2.87 eV. The atoms then move, by 5.4 amu^½ Å in mass-weighted distance, and give 0.91 eV to phonons, so the emission peaks at 1.95 eV. Of that relaxation, 0.21 eV is the correction for the cell's size, mostly for the ions' polarisation beyond it. The motion and its forces are only those within the cell. By the forces that set off that motion, the phonons' mean energy is 45 meV, and so the Huang–Rhys factor is 20. That makes the band 0.48 eV wide at half its height in the cold, and 0.57 eV at 300 K. The two states' parabolas cross 1.0 eV up, which is the classical barrier to capture without light. Any error in HSE06's gap passes into these energies. This capture is at the level (−2/−3), 2.87 eV above the valence-band top and 1.30 eV below the conduction-band bottom. That isn't among the levels above, since the state at a charge of −2 misses being stable by 0.32 eV where it comes nearest. In that state, with one unpaired electron and 57% of the atoms' spin on one Te, it has 5 O at 2.10 to 2.16 Å, where Te had 4 O at 1.88 to 2.13 Å, and one O atom has moved 1.0 Å towards the defect's site. Stiff modes rule the phonons' mean energy, so the Huang–Rhys factor is a lower bound. The hole is taken from its band's edge, though by this method it first traps itself in this crystal, by 0.35 eV, which would lower the zero-phonon line by as much. In our tests of an earlier version of this method in GaN, emission peaks were 0.15 to 0.9 eV too low, or 4 to 26% of its gap.", "The study stops at a charge of +3, though the defect may have more electrons to lose. So a level may be missing, and the formation energy too high where the Fermi level is low.", "At a charge of +3, but for the move of the valence-band top to HSE06's, holes are bound hardly more deeply than in the perfect crystal, if at all, and may lie on the host. So that charge isn't counted. At a charge of +1, but for the move of the valence-band top to HSE06's, holes are bound hardly more deeply than in the perfect crystal, if at all, and may lie on the host. So that charge isn't counted. Whether a charge more positive than −1 is stable isn't known, since that turns on an energy that this method can't give.", "These numbers aren't settled, and are only for information. With the Fermi level at the valence-band top, the formation energy came out at 0.05 eV at a charge of +3, 0.91 eV at +2, 1.52 eV at +1, 2.64 eV at 0 and 18.75 eV at −5. Counted from the valence-band top, the runs put the level (+3/+1) at 0.74 eV and the level (+1/−1) at 0.94 eV.", "O₂ is taken as no richer than at 1000 K and 1 bar, and all else is at 0 K. With the Fermi level less than 0.91 eV below the conduction-band bottom its energy is below zero, so it would form until it had pushed the Fermi level back.", "At a charge of −4, where it isn't stable, the last carriers may be the band's own, which only so small a cell holds near the defect. HSE06 often makes so wide a gap too narrow, by a few tenths of an eV or, in the widest, by over 2 eV, so levels may lie further from one edge or both than is given, and one just inside the true gap may be missed. The edges' error also passes into the formation energies of charged states, and of those with a shallow or localised carrier.", "The chemical potentials rest on energies at 0 K in r²SCAN, by our DFT code, of the elements, the host and any competing phases, each relaxed within its symmetry and searched for lower magnetic states in small cells. Those phases were picked from lists of known and predicted crystals by earlier calculations and learned potentials' estimates, so one may have been missed. Unmeasured cells that seem to be only the host with a little of the guest weren't counted.", "The formation energy depends only on the difference between the two chemical potentials, and other pairs may give the same.", "Between the charges +3 and +1 this In's Bader charge changes by only 0.01 e, so the carriers that make that difference probably lie mostly on the host's atoms.", "Between the charges +1 and −1 this In's Bader charge changes by only 0.03 e, so the carriers that make that difference probably lie mostly on the host's atoms.", "Between the charges −1 and −3 this In's Bader charge changes by only 0.02 e, so the carriers that make that difference probably lie mostly on the host's atoms.", "This In has no valence electron left to give once the defect's charge is −1, so at +1 and +3 the further holes are on the host's atoms.", "Only the nearest neighbours are listed, so longer bonds may be left out."], "on HSE06": ["Our DFT code then relaxed the perfect cell and seven of the defect's structures in HSE06, on the same lattice. The perfect cell's atoms moved by up to 0.02 Å, which gained 0.09 eV, and the defect's structures were given the same moves beforehand. The valence-band top and the gap of 4.20 eV are HSE06's by our DFT code for the crystal's own cell, whose atoms were relaxed likewise, but on a k-mesh and with its symmetry kept. That widened the gap by 0.03 eV.", "At each structure's end our DFT code searched for a lower electronic state, with the net spin free. The atoms were held in that search, so it can miss a state that is lower only once they have moved. For the states that count it found none more than 0.03 eV lower.", "This hybrid was run on no supplied structure.", "With r²SCAN, VASP also relaxed the states that are stable or nearly so in a larger supercell, of 96 atoms whose images lie 12.4 Å apart, and corrected them likewise. That changed their energies by −0.08 eV at +3, +0.06 eV at +2, +0.18 eV at +1, −0.06 eV at 0, −0.10 eV at −1, +0.16 eV at −2, +0.18 eV at −3 and +0.34 eV at −4. HSE06 wasn't run in that cell, and its energies at those charges are given the same changes. A still larger cell might move a level by up to as much again, either way. Any other charge takes the change of the nearest one that was repeated.", "Its levels in HSE06 aren't settled, since not every run finished soundly.", "Counting from the valence-band top, the study from r²SCAN's energies, in HSE06's gap of 4.17 eV on r²SCAN's structure, has (+3/+1) at 0.74 eV; (+1/−1) at 0.94 eV; (−1/−3) at 3.18 eV. Not all of that study's levels are settled.", "These further numbers aren't settled. A state at a charge of −5 isn't counted, since in the hybrid even the atoms far from the defect moved a long way. If it is counted, then by HSE06's own states, at +1, 0, −1, −2, −3, −4 and −5, (+1/−1) lies 0.86 eV above the valence-band top, (−1/−3) lies 1.05 eV below the conduction-band bottom and (−3/−5) lies 0.55 eV below the conduction-band bottom."], "on DD-RSH-CAM": ["Our DFT code then relaxed the perfect cell and seven of the defect's structures in DD-RSH-CAM, on the same lattice. The perfect cell's atoms moved by up to 0.05 Å, which gained 0.74 eV, and the defect's structures were given the same moves beforehand. The valence-band top and the gap of 4.97 eV are DD-RSH-CAM's by our DFT code for the crystal's own cell, whose atoms were relaxed likewise, but on a k-mesh and with its symmetry kept. That widened the gap by 0.08 eV. DD-RSH-CAM's share of exact exchange falls from 100% at short range to 20% at long range, which is the inverse of the crystal's electronic permittivity, and is half way between at 0.4 Å.", "At each structure's end our DFT code searched for a lower electronic state, with the net spin free. The atoms were held in that search, so it can miss a state that is lower only once they have moved. For the states that count it found none more than 0.03 eV lower.", "This hybrid was run on no supplied structure.", "With r²SCAN, VASP also relaxed the states that are stable or nearly so in a larger supercell, of 96 atoms whose images lie 12.4 Å apart, and corrected them likewise. That changed their energies by −0.08 eV at +3, +0.06 eV at +2, +0.18 eV at +1, −0.06 eV at 0, −0.10 eV at −1, +0.16 eV at −2, +0.18 eV at −3 and +0.34 eV at −4. DD-RSH-CAM wasn't run in that cell, and its energies at those charges are given the same changes. A still larger cell might move a level by up to as much again, either way. Any other charge takes the change of the nearest one that was repeated.", "Its levels in DD-RSH-CAM aren't settled, since not every run finished soundly.", "Counting from the valence-band top, the study from r²SCAN's energies, in HSE06's gap of 4.2 eV, has (+3/+1) at 0.74 eV; (+1/−1) at 0.94 eV; (−1/−3) at 3.18 eV. That puts (+3/+1) 3.43 eV, (+1/−1) 3.23 eV and (−1/−3) 0.98 eV below HSE06's conduction-band bottom. Not all of that study's levels are settled.", "These further numbers aren't settled. States at a charge of +1 and −5 aren't counted, since in the hybrid even the atoms far from the defect moved a long way. If they are counted, then by DD-RSH-CAM's own states, at +1, 0, −1, −2, −3, −4 and −5, (+1/−1) lies 1.34 eV above the valence-band top, (−1/−3) lies 1.40 eV below the conduction-band bottom and (−3/−5) lies 1.36 eV below the conduction-band bottom."]}, "run_times": ["HSE06 single point, with a search for lower states, in our DFT code (48 atoms): 151 s on 8 vCPUs (AMD EPYC).", "HSE06 relaxation, with a search for lower states, in our DFT code, 8 runs (48 atoms): 140 to 2,163 s each on 8 vCPUs (AMD EPYC, Intel Xeon).", "HSE06 band edges of the host in our DFT code (12 atoms): 13 s on 16 vCPUs (AMD EPYC).", "HSE06 relaxation of the host's own cell in our DFT code (12 atoms): 64 s on 8 vCPUs (Intel Xeon).", "HSE06 band edges of the host in our DFT code (12 atoms): 73 s on 8 vCPUs (Intel Xeon).", "DD-RSH-CAM single point, with a search for lower states, in our DFT code (48 atoms): 201 s on 8 vCPUs (AMD EPYC).", "DD-RSH-CAM relaxation, with a search for lower states, in our DFT code, 8 runs (48 atoms): 189 to 3,368 s each on 8 vCPUs (AMD EPYC, Intel Xeon).", "DD-RSH-CAM band edges of the host in our DFT code (12 atoms): 32 s on 16 vCPUs (AMD EPYC).", "DD-RSH-CAM relaxation of the host's own cell in our DFT code (12 atoms): 380 s on 8 vCPUs (Intel Xeon).", "DD-RSH-CAM band edges of the host in our DFT code (12 atoms): 66 s on 8 vCPUs (AMD EPYC).", "r²SCAN single point, with a search for lower states, in our DFT code, 5 runs (48 atoms): 40 to 84 s each on 8 vCPUs (Intel Xeon).", "r²SCAN single point of a reference in our DFT code, 2 runs (1 to 3 atoms): 4 to 10 s each on 8 vCPUs (AMD EPYC).", "G₀W₀ of the host in our DFT code (12 atoms): 9 s on 16 vCPUs (AMD EPYC).", "G₀W₀ of a doped supercell in our DFT code, 3 runs (48 atoms): 24 to 72 s each on 16 vCPUs (AMD EPYC)."]}